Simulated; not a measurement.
{"material": "NiAl(110) on Ti-ended Ti₂AlN(0001) (211 MAX structure)", "family": "metal films on conducting carbides and nitrides", "design": {"metal": "NiAl(110)", "substrate": "Ti2AlN(0001):Ti"}, "interface": "NiAl(110) on Ti-ended Ti₂AlN(0001) (211 MAX structure)", "metal_structure": "caesium chloride", "model": "A clean film on a clean face, at 0 K. It is strained to a common cell with at least six of its atoms to a layer, and never to a smaller one or a multiple of that, even where the two lattices match, so it usually meets the face at many different sites. The work of adhesion is the work to part them, or twice the metal's surface energy if that is less. The contact angle follows from it by the Young–Dupré equation.", "method": "r²SCAN+rVV10 with PAW at 450 eV, in the DFT code. The learned potential PET-MAD searched for the face's reconstruction and the film's placing, and DFT relaxed the lowest that it found, with the ceramic's lower half held and the film's outer layers rigid. There is no dipole correction. Each material's crystal and surface energy, and an insulator's band edges, were calculated once beforehand, and aren't among this design's timed runs.", "check_against_measurements": {"summary": "The work of adhesion was compared with published wetting, mostly read at second hand (Samsonov 1980, Xiao 1996, Nicholas 1998, Frage 2002, and others). Nearly all is of liquid drops, whose works were divided by 0.78, the median ratio of the liquids' measured tensions to the calculated surface energies. Only six pairs on these crystals were scored, too few for a verdict. Changes between Ag, Cu, Co and Ni on TiN were 0.89 J/m² off, against 1.68 for predicting none. The one change of substrate was 2.7 J/m² off, against a single doubtful angle for Co on ZrN, so the least change is supported only for a change of metal. On TiN and TiC, Ag, Cu, Co and Sn came out 0.5 to 1.2 J/m² too high. Pairs that reacted in the laboratory or were disputed were left out, though some are allowed here, such as Co on TiC. The angle was not scored, and the height is unchecked. Those six are all on the rock salt structure. Two that were found later, Cu on Mo₂C and Ag on Ti₂SnC, were missed by 0.1 and 0.2 J/m². The second was calculated to wet fully, so its value is just twice silver's surface energy. The other structures are unchecked, as are films of Sb, Bi and compounds.", "properties": {"work of adhesion": {"bar": "missed, with an error in a change of 1.30 J/m² where at most 0.45 was allowed, on 4 independent changes where 8 were needed", "least_change_taken_as_resolved": "1.5 J/m²"}}}, "warnings": ["This face's ending names its highest atoms, or an ionic crystal's highest cation, which needn't make up its whole outer plane.", "The film is perfectly ordered, and none of its elements is let gather at a face. Its contact angle is only formal."], "caution": "Some of these results are doubtful; see the notes after them.", "work_of_adhesion_J_per_m2": 4.0, "work_to_part_J_per_m2": 4.4, "work_to_part_before_sides_relax_J_per_m2": 4.84, "work_to_part_by_PET_MAD_J_per_m2": 4.16, "given_back_as_sides_relax_J_per_m2": {"film": 0.38, "ceramic": 0.06}, "contact_angle_degrees": 0, "metal_surface_energy_J_per_m2": 2.0, "ceramic_surface_energy_mean_of_both_faces_J_per_m2": 2.55, "first_layer_above_highest_ceramic_atom_angstrom": 2.16, "first_layer_to_nearest_ceramic_atom": {"Al–Al": {"least_angstrom": 6.9, "mean_angstrom": 6.95, "film_atoms": 6, "film_atoms_near_the_least": 6, "near_means_within_angstrom": 0.35}, "Al–Ti": {"least_angstrom": 2.58, "mean_angstrom": 2.66, "film_atoms": 6, "film_atoms_near_the_least": 6, "near_means_within_angstrom": 0.35}, "Al–N": {"least_angstrom": 3.47, "mean_angstrom": 3.59, "film_atoms": 6, "film_atoms_near_the_least": 6, "near_means_within_angstrom": 0.35}, "Ni–Al": {"least_angstrom": 6.8, "mean_angstrom": 6.86, "film_atoms": 6, "film_atoms_near_the_least": 6, "near_means_within_angstrom": 0.35}, "Ni–Ti": {"least_angstrom": 2.39, "mean_angstrom": 2.49, "film_atoms": 6, "film_atoms_near_the_least": 6, "near_means_within_angstrom": 0.35}, "Ni–N": {"least_angstrom": 3.4, "mean_angstrom": 3.52, "film_atoms": 6, "film_atoms_near_the_least": 6, "near_means_within_angstrom": 0.35}}, "in_the_top_angstrom_of_a_cell_of_the_bare_face": "1 Ti", "area_angstrom2": 76.4, "film_principal_strains": [0.0612, 0.0398], "angle_as_laid_between_film_shortest_in_plane_bond_and_face_shortest_repeat_degrees": 19.1, "k_mesh": [5, 2, 1], "crystals": ["Ti₂AlN is indexed in P63/mmc, with a = 2.971 Å, c = 13.601 Å, as DFT relaxed it. It started from the Materials Project's entry mp-4978, which PET-MAD relaxed first.", "NiAl is indexed in Pm-3m, with a = 2.857 Å, as DFT relaxed it. It started from the Crystallography Open Database's entry 9008802, which PET-MAD relaxed first."], "structure_relaxed_by_PET_MAD": {"cell_angstrom": [[-0.0, 5.146, 0.0], [-14.855, 0.0, 0.0], [0.0, 0.0, 30.583]], "elements": ["Al", "Al", "Al", "Al", "Al", "Al", "Al", "Al", "Al", "Al", "Ti", "Ti", "Ti", "Ti", "Ti", "Ti", "Ti", "Ti", "Ti", "Ti", "N", "N", "N", "N", "N", "N", "N", "N", "N", "N", "Ti", "Ti", "Ti", "Ti", "Ti", "Ti", "Ti", "Ti", "Ti", "Ti", "Al", "Al", "Al", "Al", "Al", "Al", "Al", "Al", "Al", "Al", "Ti", "Ti", "Ti", "Ti", "Ti", "Ti", "Ti", "Ti", "Ti", "Ti", "N", "N", "N", "N", "N", "N", "N", "N", "N", "N", "Ti", "Ti", "Ti", "Ti", "Ti", "Ti", "Ti", "Ti", "Ti", "Ti", "Al", "Al", "Al", "Al", "Al", "Al", "Ni", "Ni", "Ni", "Ni", "Ni", "Ni", "Al", "Al", "Al", "Al", "Al", "Al", "Ni", "Ni", "Ni", "Ni", "Ni", "Ni", "Al", "Al", "Al", "Al", "Al", "Al", "Ni", "Ni", "Ni", "Ni", "Ni", "Ni", "Al", "Al", "Al", "Al", "Al", "Al", "Ni", "Ni", "Ni", "Ni", "Ni", "Ni"], "positions_angstrom": [[-11.884, 1.715, 5.5], [-13.369, 4.288, 5.5], [-8.913, 1.715, 5.5], [-10.398, 4.288, 5.5], [-5.942, 1.715, 5.5], [-7.427, 4.288, 5.5], [-2.971, 1.715, 5.5], [-4.456, 4.288, 5.5], [0.0, 1.715, 5.5], [-1.485, 4.288, 5.5], [-10.398, 0.858, 7.725], [-11.884, 3.43, 7.725], [-7.427, 0.858, 7.725], [-8.913, 3.43, 7.725], [-4.456, 0.858, 7.725], [-5.942, 3.43, 7.725], [-1.485, 0.858, 7.725], [-2.971, 3.43, 7.725], [-13.369, 0.858, 7.725], [0.0, 3.43, 7.725], [-11.884, 5.146, 8.906], [-13.369, 2.573, 8.906], [-8.913, 5.146, 8.906], [-10.398, 2.573, 8.906], [-5.942, 5.146, 8.906], [-7.427, 2.573, 8.906], [-2.971, 5.146, 8.906], [-4.456, 2.573, 8.906], [0.0, 5.146, 8.906], [-1.485, 2.573, 8.906], [-11.884, 1.715, 10.068], [-13.369, 4.288, 10.068], [-8.913, 1.715, 10.068], [-10.398, 4.288, 10.068], [-5.942, 1.715, 10.068], [-7.427, 4.288, 10.068], [-2.971, 1.715, 10.068], [-4.456, 4.288, 10.068], [-0.0, 1.715, 10.068], [-1.486, 4.288, 10.068], [-10.389, 0.85, 12.3], [-11.874, 3.42, 12.294], [-7.422, 0.862, 12.308], [-8.906, 3.425, 12.304], [-4.467, 0.865, 12.302], [-5.943, 3.435, 12.306], [-1.494, 0.866, 12.286], [-2.983, 3.443, 12.294], [-13.359, 0.85, 12.288], [0.0, 3.434, 12.286], [-11.863, 1.68, 14.528], [-13.37, 4.261, 14.512], [-8.91, 1.71, 14.557], [-10.397, 4.261, 14.543], [-5.943, 1.721, 14.558], [-7.419, 4.282, 14.56], [-2.985, 1.734, 14.533], [-4.46, 4.304, 14.556], [0.005, 1.714, 14.508], [-1.483, 4.307, 14.515], [-11.869, 5.106, 15.698], [-13.387, 2.528, 15.643], [-8.916, 5.134, 15.671], [-10.408, 2.547, 15.726], [-5.943, 5.147, 15.721], [-7.433, 2.578, 15.735], [-2.975, 5.187, 15.687], [-4.436, 2.593, 15.708], [-0.007, 5.144, 15.664], [-1.474, 2.596, 15.636], [-10.374, 0.82, 16.904], [-11.976, 3.364, 16.807], [-7.44, 0.85, 16.872], [-8.949, 3.444, 16.88], [-4.492, 0.897, 16.903], [-5.919, 3.406, 16.886], [-1.484, 0.915, 16.802], [-2.885, 3.496, 16.821], [-13.357, 0.778, 16.791], [-0.009, 3.427, 16.864], [-16.07, 4.805, 19.106], [-13.844, 7.087, 19.11], [-18.778, 8.392, 19.202], [-23.584, 5.116, 19.163], [-21.04, 6.844, 19.139], [-25.868, 8.756, 19.201], [-16.359, 7.465, 19.064], [-13.472, 4.461, 19.019], [-18.378, 5.723, 19.11], [-23.479, 7.576, 19.131], [-21.199, 4.369, 19.14], [-26.364, 6.308, 19.041], [-17.391, 6.764, 21.126], [-14.914, 8.541, 21.092], [-19.843, 5.11, 21.088], [-24.847, 6.824, 21.073], [-22.334, 8.538, 21.108], [-27.286, 5.192, 21.099], [-14.925, 5.96, 21.051], [-27.31, 7.784, 21.094], [-17.376, 4.17, 21.116], [-22.329, 5.974, 21.117], [-19.913, 7.683, 21.171], [-24.744, 4.245, 21.18], [-16.149, 5.111, 23.063], [-13.673, 6.826, 23.063], [-18.625, 8.541, 23.063], [-23.576, 5.111, 23.063], [-21.1, 6.826, 23.063], [-26.052, 8.541, 23.063], [-16.149, 7.684, 23.063], [-13.673, 4.253, 23.063], [-18.625, 5.968, 23.063], [-23.576, 7.684, 23.063], [-21.1, 4.253, 23.063], [-26.052, 5.968, 23.063], [-17.387, 6.826, 25.083], [-14.911, 8.541, 25.083], [-19.863, 5.111, 25.083], [-24.814, 6.826, 25.083], [-22.338, 8.541, 25.083], [-27.29, 5.111, 25.083], [-14.911, 5.968, 25.083], [-27.29, 7.684, 25.083], [-17.387, 4.253, 25.083], [-22.338, 5.968, 25.083], [-19.862, 7.684, 25.083], [-24.814, 4.253, 25.083]]}, "structure_relaxed_by_DFT": {"cell_angstrom": [[-0.0, 5.146, 0.0], [-14.855, 0.0, 0.0], [0.0, 0.0, 30.583]], "elements": ["Al", "Al", "Al", "Al", "Al", "Al", "Al", "Al", "Al", "Al", "Ti", "Ti", "Ti", "Ti", "Ti", "Ti", "Ti", "Ti", "Ti", "Ti", "N", "N", "N", "N", "N", "N", "N", "N", "N", "N", "Ti", "Ti", "Ti", "Ti", "Ti", "Ti", "Ti", "Ti", "Ti", "Ti", "Al", "Al", "Al", "Al", "Al", "Al", "Al", "Al", "Al", "Al", "Ti", "Ti", "Ti", "Ti", "Ti", "Ti", "Ti", "Ti", "Ti", "Ti", "N", "N", "N", "N", "N", "N", "N", "N", "N", "N", "Ti", "Ti", "Ti", "Ti", "Ti", "Ti", "Ti", "Ti", "Ti", "Ti", "Al", "Al", "Al", "Al", "Al", "Al", "Ni", "Ni", "Ni", "Ni", "Ni", "Ni", "Al", "Al", "Al", "Al", "Al", "Al", "Ni", "Ni", "Ni", "Ni", "Ni", "Ni", "Al", "Al", "Al", "Al", "Al", "Al", "Ni", "Ni", "Ni", "Ni", "Ni", "Ni", "Al", "Al", "Al", "Al", "Al", "Al", "Ni", "Ni", "Ni", "Ni", "Ni", "Ni"], "positions_angstrom": [[-11.884, 1.715, 5.5], [-13.369, 4.288, 5.5], [-8.913, 1.715, 5.5], [-10.398, 4.288, 5.5], [-5.942, 1.715, 5.5], [-7.427, 4.288, 5.5], [-2.971, 1.715, 5.5], [-4.456, 4.288, 5.5], [0.0, 1.715, 5.5], [-1.485, 4.288, 5.5], [-10.398, 0.858, 7.725], [-11.884, 3.43, 7.725], [-7.427, 0.858, 7.725], [-8.913, 3.43, 7.725], [-4.456, 0.858, 7.725], [-5.942, 3.43, 7.725], [-1.485, 0.858, 7.725], [-2.971, 3.43, 7.725], [-13.369, 0.858, 7.725], [0.0, 3.43, 7.725], [-11.884, 5.146, 8.906], [-13.369, 2.573, 8.906], [-8.913, 5.146, 8.906], [-10.398, 2.573, 8.906], [-5.942, 5.146, 8.906], [-7.427, 2.573, 8.906], [-2.971, 5.146, 8.906], [-4.456, 2.573, 8.906], [0.0, 5.146, 8.906], [-1.485, 2.573, 8.906], [-11.884, 1.715, 10.068], [-13.369, 4.288, 10.068], [-8.913, 1.715, 10.068], [-10.398, 4.288, 10.068], [-5.942, 1.715, 10.068], [-7.427, 4.288, 10.068], [-2.971, 1.715, 10.068], [-4.456, 4.288, 10.068], [0.0, 1.715, 10.068], [-1.486, 4.288, 10.068], [-10.38, 0.848, 12.305], [-11.868, 3.42, 12.297], [-7.422, 0.858, 12.314], [-8.904, 3.428, 12.31], [-4.463, 0.866, 12.304], [-5.938, 3.433, 12.311], [-1.494, 0.869, 12.284], [-2.979, 3.443, 12.294], [-13.357, 0.855, 12.288], [-0.0, 3.438, 12.284], [-11.856, 1.689, 14.53], [-13.363, 4.274, 14.51], [-8.908, 1.717, 14.569], [-10.388, 4.271, 14.55], [-5.928, 1.727, 14.565], [-7.412, 4.286, 14.567], [-2.975, 1.741, 14.531], [-4.45, 4.315, 14.559], [0.008, 1.721, 14.5], [-1.48, 4.316, 14.504], [-11.863, 5.11, 15.709], [-13.385, 2.537, 15.648], [-8.907, 5.137, 15.692], [-10.401, 2.551, 15.748], [-5.931, 5.153, 15.741], [-7.422, 2.585, 15.75], [-2.967, 5.197, 15.7], [-4.426, 2.606, 15.718], [-0.002, 5.154, 15.665], [-1.465, 2.603, 15.646], [-10.376, 0.817, 16.93], [-11.974, 3.365, 16.818], [-7.436, 0.856, 16.865], [-8.94, 3.448, 16.903], [-4.478, 0.916, 16.92], [-5.911, 3.422, 16.902], [-1.471, 0.924, 16.816], [-2.872, 3.503, 16.828], [-13.348, 0.788, 16.803], [-0.001, 3.437, 16.844], [-16.061, 4.722, 19.064], [-13.919, 7.142, 19.07], [-18.788, 8.36, 19.192], [-23.552, 5.106, 19.157], [-21.062, 6.841, 19.14], [-25.864, 8.825, 19.186], [-16.437, 7.392, 19.02], [-13.439, 4.509, 18.985], [-18.367, 5.66, 19.075], [-23.496, 7.559, 19.127], [-21.18, 4.37, 19.125], [-26.458, 6.408, 18.982], [-17.412, 6.748, 21.096], [-14.926, 8.541, 21.067], [-19.841, 5.113, 21.055], [-24.875, 6.804, 21.021], [-22.332, 8.531, 21.076], [-27.287, 5.216, 21.059], [-14.952, 5.955, 21.01], [-27.334, 7.809, 21.062], [-17.379, 4.156, 21.092], [-22.333, 5.969, 21.101], [-19.938, 7.694, 21.149], [-24.703, 4.206, 21.16], [-16.155, 5.11, 23.018], [-13.68, 6.826, 23.018], [-18.631, 8.541, 23.018], [-23.583, 5.11, 23.018], [-21.107, 6.826, 23.018], [-26.058, 8.541, 23.018], [-16.155, 7.683, 23.018], [-13.68, 4.253, 23.018], [-18.631, 5.968, 23.018], [-23.583, 7.683, 23.018], [-21.107, 4.253, 23.018], [-26.058, 5.968, 23.018], [-17.393, 6.826, 25.038], [-14.917, 8.541, 25.038], [-19.869, 5.11, 25.038], [-24.82, 6.826, 25.038], [-22.345, 8.541, 25.038], [-27.296, 5.11, 25.038], [-14.917, 5.968, 25.038], [-27.296, 7.683, 25.038], [-17.393, 4.253, 25.038], [-22.345, 5.968, 25.038], [-19.869, 7.683, 25.038], [-24.82, 4.253, 25.038]]}, "work_of_adhesion_is_capped": "The calculated work to part is larger than the metal's own work of cohesion, so the work of adhesion is the latter. The work to part is the interface's, and a margin of under about 0.1 J/m² doesn't settle which would break first.", "notes_on_the_results": {"known_limit": "The work to part is the strained film's, while the metal's surface energy is the unstrained one. The contact angle, the cap on the work of adhesion and any interface energy therefore mix the two, and may be biased where the strain changes the film's area by over 5%, as it does in this cell. The size of that bias wasn't calculated. "}, "run_times": ["search of a film's placings with PET-MAD (128 atoms): 84 s on 16 vCPUs (AMD EPYC).", "r²SCAN+rVV10 relaxation of a slab, 5 runs (48 to 128 atoms): 40 to 483 s each on 16 vCPUs (AMD EPYC)."]}